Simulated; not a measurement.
{"formula": "Ag3IBr6", "space_group": "P2_1", "property": "Bader charges", "method": {"name": "r²SCAN+rVV10, with Bader's analysis of the density", "program": "our DFT code", "known_error": "In our tests on over 100 crystals, our DFT code's and VASP's mean charges of an element differed by 0.01 e in the median, and by about 0.3 e at most, in perchlorates, where our DFT code's match a calculation with all the electrons."}, "notes": ["Sites are numbered by element in the order of the structure's list, and are given only where an element's atoms differ by 0.05 e or more.", "A Bader charge is not an oxidation state: in a salt it's usually smaller, and in an alloy it also counts how the atoms share the space.", "Our own script averages the atoms' charges, and gives any maximum of the density on a bond between two like atoms of a non-metal or metalloid to those atoms.", "The values leave out spin–orbit coupling."], "caution": "The crystal's structure or ground state is in some doubt; see the notes after the results.", "structure": {"cell": {"a": 8.649, "b": 6.792, "c": 11.164, "beta": 110.97}, "sites": [["Ag", "2a", -0.0503, -0.1429, 0.4317], ["Ag", "2a", 0.2767, 0, 0.7358], ["Ag", "2a", 0.3809, 0.5453, 0.9344], ["I", "2a", 0.2753, 0.0503, 0.2387], ["Br", "2a", -0.0395, 0.0306, 0.6538], ["Br", "2a", 0.0563, 0.5427, 0.862], ["Br", "2a", 0.2801, 0.0518, 0.9909], ["Br", "2a", 0.3355, 0.5625, 0.6954], ["Br", "2a", 0.283, 0.0451, 0.4834], ["Br", "2a", 0.4099, 0.5532, 0.1683]], "relaxed_in": "r²SCAN+rVV10", "starting_structure": "a calculated one from the Alexandria database"}, "values": {"mean_charges_e": {"Ag": 0.53, "I": 0.61, "Br": -0.37}, "charges_of_unlike_sites_e": {"Ag1": 0.51, "Ag2": 0.51, "Ag3": 0.56, "Br1": -0.42, "Br2": -0.24, "Br3": -0.37, "Br4": -0.4, "Br5": -0.35, "Br6": -0.41}, "mean_basin_volumes_Å3": {"Ag": 20.5, "I": 33.5, "Br": 33.6}}, "ground_state": {"method": "r²SCAN+rVV10", "program": "our DFT code", "energy_above_hull_meV_per_atom": 60, "magnetic_order": "none"}, "notes_on_the_results": {"notes": ["The basins leave out 3% of the cell, where the density is under 0.001 electrons per bohr³.", "The remaining notes are on the crystal's structure and ground state.", "The crystal's relaxation moved far from the starting structure.", "At its size, the gap in r²SCAN+rVV10 is typically 20 to 40% too narrow, by our tests, and can be under half the real one."]}, "run_times": {"this_property": ["Our DFT code, r²SCAN+rVV10 single point with Bader charges (20 atoms, 72 k-points): 52 s on 16 vCPUs (Intel Xeon)."]}}